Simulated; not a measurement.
{"formula": "NaCuRhCl6", "space_group": "C2/c", "property": "magnetic ground state among collinear orders", "method": {"name": "r²SCAN+U (U = 3 eV on Cu)", "program": "dft", "known_error": "It can choose the wrong order, or give one to a crystal that really has none, and on three antiferromagnets of divalent Cu in our tests, r²SCAN with a U made the strongest coupling 1.3 to 1.9 times the measured one. Its competing phases and elements may have used any of our builds. Put on one zero, their energies agreed within 0.13 meV per atom in nine of ten, but about one magnetic run in fifty ended in another state."}, "notes": ["The moments are spins alone, and a site's is that within a sphere whose radius is about 0.4 of its atom's shortest bond.", "A label such as Cl2 counts that element's sites, in the structure's order.", "In our tests on five chlorides and bromides, the gap in r²SCAN with a U was up to 1.5 eV too narrow.", "Where Cu is beyond divalent, the gap and the moments can be false: r²SCAN with a U gave both to LaCuO₃, whose films are paramagnetic metals (Wang et al., arXiv:2504.07369, 2025).", "With a U, an order of the d orbitals can distort a crystal far more than it really does."], "caution": "Some of these results are doubtful; see the notes after them.", "structure": {"cell": {"a": 6.084, "b": 10.871, "c": 12.215, "beta": 91.14}, "sites": [["Na", "4a", 0, 0, 0], ["Cu", "4e", 0, 0.3283, 0.25], ["Rh", "4e", 0, 0.6649, 0.25], ["Cl", "8f", 0.1431, 0.4914, 0.6423], ["Cl", "8f", 0.1821, 0.1842, 0.6453], ["Cl", "8f", 0.1894, 0.1765, 0.1336]], "relaxed_in": "r²SCAN+U (U = 3 eV on Cu)", "starting_structure": "a calculated one from the Alexandria database"}, "values": {"magnetic_order": "antiferromagnetic", "kind_of_order_is_decided_in_this_method": false, "net_moment_μB_per_formula_unit": 0.0, "site_moments_μB": {"Cu": [0.62, -0.62], "Cl2": [0.08, -0.08], "Cl1": [0.03, -0.03]}, "list_of_orders": [{"order": "the ground state's order (spins opposed in none of the Cu–Cu pairs at 6.08 Å, none at 6.23 Å and all at 6.98 Å)", "energy_meV_per_magnetic_atom": -0.2}, {"order": "spins opposed in none of the Cu–Cu pairs at 6.08 Å, none at 6.23 Å and half at 6.98 Å", "energy_meV_per_magnetic_atom": -0.1}, {"order": "parallel spins", "energy_meV_per_magnetic_atom": 0}, {"order": "spins opposed in all of the Cu–Cu pairs at 6.08 Å, half at 6.23 Å and half at 6.98 Å", "energy_meV_per_magnetic_atom": 0.1}]}, "ground_state": {"method": "r²SCAN+U", "program": "dft", "energy_above_hull_meV_per_atom": 34}, "notes_on_the_results": {"notes": ["By their coarse meshes of k-points, the list's energies can be several meV off.", "The lowest orders that were compared lie within 1 meV per magnetic atom of each other, so in this method the crystal would order only below about 10 K, if at all, unless other pairs of spins couple more strongly.", "The crystal's relaxation began in space group P-31c with 18 atoms in the primitive cell, and didn't keep that symmetry.", "The magnetic order is undecided, since the lowest states are too close to rank with confidence. One of them has a net moment of 1.0 μB per formula unit, and the values are for another. Spins are parallel out to 6.23 Å, and opposed in all of the Cu–Cu pairs at 6.98 Å and in all at 7.08 Å. The spins form alternating (001) layers, 6.1 Å apart. With its spins parallel, the net moment is 1.00 μB per formula unit, which counts the spin outside the spheres too.", "This is the lowest state found from 11 collinear starts. The list's distances and energies, per Cu, are from rougher runs with fewer k-points, on the structure relaxed from parallel spins. With the full k-points, and relaxed only where that promised a gain, this state lies 0.1 meV per Cu below parallel spins. Relaxing this order promised next to no gain, so its structure is the one to which the parallel start relaxed. The gap depends on the order: in r²SCAN+U and on the same k-points, another state, with a net moment of 1.0 μB per formula unit, has a gap that is 0.06 eV narrower. The list leaves out further states, from +0.2 up.", "The electrons with a U may settle in several states, and this is the lowest that a search found in this cell. The orbitals with a U have less symmetry than the starting structure, and the atoms were free to follow. A run that starts from free atoms' orbitals, with high parallel spins, ends instead in a metal. That lies 22 meV per atom above the lowest state that a search of the orbitals finds, with both on a starting guess that a learned potential had relaxed and DFT hadn't."]}}